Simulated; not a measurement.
{"formula": "AuInTe2", "space_group": "I-42m", "property": "piezoelectric response", "method": {"name": "r²SCAN+rVV10, from the Berry phases and stresses of strained cells, the Born charges and the vibrations at Γ, at 0 K, with the response to a field in r²SCAN", "program": "dft", "known_error": "In our tests of r²SCAN on three crystals like wurtzite, d₃₃ was 2 to 20% from the measured one, and a soft crystal's coefficients, or those whose electrons' and atoms' parts largely cancel, can be much further off."}, "notes": ["The coefficients are the independent ones of one domain, in Voigt's notation, with x along a and y in the plane of a and b. e is for a held strain, and d for a free crystal. Both change sign in the inverted crystal.", "The values leave out spin–orbit coupling.", "The remaining notes are on the crystal's structure and ground state.", "The gap in r²SCAN+rVV10 is typically 20 to 30% too narrow, by our tests."], "caution": "Some of these results are doubtful; see the notes after them.", "structure": {"cell": {"a": 6.231, "c": 13.747}, "sites": [["Au", "4e", 0, 0, 0.1033], ["In", "4d", 0, 0.5, 0.25], ["Te", "8i", 0.2084, 0.2084, 0.3784]], "relaxed_in": "r²SCAN+rVV10", "starting_structure": "a calculated one from the Open Quantum Materials Database"}, "values": {"largest_longitudinal_e_C_per_m2": 0.01, "largest_longitudinal_d_pC_per_N": null, "largest_shear_d_pC_per_N": null, "size_of_hydrostatic_d_pC_per_N": 0.0, "largest_longitudinal_g_mV_m_per_N": null, "largest_thickness_coupling_k2_percent": 0.0, "largest_shear_thickness_coupling_k2_percent": 0.0, "largest_clamped_film_e31f_C_per_m2": 0.02, "largest_harvesting_figure_GPa": 0.01, "e_C_per_m2": {"e14": -0.01, "e36": -0.02}, "d_pC_per_N": null, "elastic_constants_GPa": {"C11": 36.3, "C12": 32.1, "C13": 10.7, "C33": 33.5, "C44": 4.8, "C66": 35.8}}, "ground_state": {"method": "r²SCAN+rVV10", "program": "dft", "energy_above_hull_meV_per_atom": 8, "magnetic_order": "none"}, "notes_on_the_results": {"notes": ["Strain coefficients, for a free crystal, as calculated but too unsure to count: d₁₄ = −1.5 and d₃₆ = −0.6 pC/N.", "The longitudinal e is largest in size along (x, y, z) = (0.58, 0.58, 0.58), at −0.01 C/m². Of that, +0.37 comes from the electrons with the atoms held, and −0.38 from the atoms' shifts, to which the vibration at 145 cm⁻¹ (51% Te and 49% In, by kinetic energy) gives −0.35.", "A plate's most nearly longitudinal thickness vibration has a coupling k² of under 0.1%, however the plate is cut. A shear thickness vibration's k² is under 0.1% in any cut.", "In a film that its substrate holds in the plane, the transverse coefficient e₃₁,f, which is the charge on its faces for a stretch in the plane, is up to 0.02 C/m² in size, with the film's normal along c. The harvesting figure e₃₁,f²/ε is under 0.1 GPa.", "The strain coefficients d are too unsure to count one by one, since together they would change by more than a quarter with C₁₁, C₂₂, … C₆₆ each 1 GPa stiffer and the vibrations stiffer by their likely error. Most of that change comes from the vibrations, the lowest of which is at 33 cm⁻¹. So stiffened, the largest longitudinal d would be 1.4 pC/N, a plate's largest voltage coefficient g would be 14.2 mV m/N and the largest shear coefficient would be 3.3 pC/N. The crystal isn't polar, so an equal pressure on all sides gives no polarisation.", "No total e here reaches 0.1 C/m², and two programs' values can differ by 0.02 C/m², so e and the figures that follow from it are rough.", "Those oversensitive figures came out as follows: the largest longitudinal d 0.7 pC/N, a plate's largest g 7.1 mV m/N and the largest shear coefficient 1.5 pC/N."]}, "run_times": {"this_property": ["r²SCAN+rVV10 finite-difference Γ-point phonons with their ground state (8 atoms, 75 k-points): 35 s on 16 vCPUs (AMD EPYC).", "r²SCAN DFPT permittivity and Born charges with their ground state (8 atoms, 75 k-points, further k-points of its own for the field's response): 21 s on 16 vCPUs (AMD EPYC).", "r²SCAN+rVV10 single point with Berry-phase polarisation, 3 runs (8 atoms, 6×6×6 k-mesh): 21 to 33 s each on 4 vCPUs (AMD EPYC), summing to 79 s.", "r²SCAN+rVV10 single point with Berry-phase polarisation, 2 runs (8 atoms, 6×6×6 k-mesh): 14 s each on 16 vCPUs (AMD EPYC).", "Together these used 28 vCPU-minutes."]}}